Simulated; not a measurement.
{"formula": "Sc2Co3Ru", "space_group": "R-3m", "property": "magnetic moments under pressure", "method": {"name": "r²SCAN, from cells of slightly less and more volume with the shape and atoms relaxed, at 0 K", "program": "dft", "known_error": "In our tests of r²SCAN on three strongly magnetic metals, the net moment's fall with pressure was within 12% of the measured one in two of them, but three times too small in YFe₂, and in 29 crystals whose d ln m/d ln V was 1 or more, another meta-GGA found no magnetic order in half, and typically differed by a factor of two in the rest."}, "notes": ["The remaining notes are on the crystal's structure and ground state.", "r²SCAN puts the magnetic metals Cr, Fe and Co too low in energy beside many of their compounds, so one that has been made can seem unstable, most of all where that element is among its competing phases.", "r²SCAN can give a metal moments that are too large, or that the real one lacks, and can choose the wrong order."], "caution": "Some of these results are doubtful; see the notes after them.", "structure": {"cell": {"a": 4.95, "c": 12.298}, "sites": [["Sc", "6c", 0, 0, 0.3748], ["Co", "9d", 0.5, 0, 0.5], ["Ru", "3a", 0, 0, 0]], "relaxed_in": "r²SCAN", "starting_structure": "a calculated one from the Alexandria database"}, "values": {"log_moment_slope_with_log_volume": null, "hydrostatic_bulk_modulus_GPa": null}, "ground_state": {"method": "r²SCAN", "program": "dft", "energy_above_hull_meV_per_atom": 3, "magnetic_order": "ferromagnetic"}, "notes_on_the_results": {"notes": ["Under pressure the cell's shape doesn't follow smoothly, so the numbers that follow may be far off, and don't count as results. With 2% less and more volume (steps of 0.02 in ln V), and the shape and atoms relaxed, in the same magnetic order, the pressure changes by +3.08 and −2.86 GPa, which is a bulk modulus of 148 GPa. Each 1% of volume changes a by 0.41% and c by 0.18%. The integral of the spin density's size, which is 1.29 μB per atom, changes by −2.43% when squeezed and by +2.33% when stretched, so d ln m/d ln V is 1.19. The net moment changes by −0.059 and +0.051 μB per formula unit.", "In this method a strain lowers the structure's energy, so it is mechanically unstable, and these results are for it with its symmetry kept.", "The remaining notes are on the crystal's structure and ground state.", "The search of magnetic orders also led to another form, with space group C2/m and 14.52 Å³ per atom, which is 4 meV per atom lower.", "The ground state leaves out spin–orbit coupling, which is strong on Ru, and can change or remove the moments, and with them the order and any gap."]}, "run_times": {"this_property": ["r²SCAN relaxation in a fixed cell, 7 runs (6 atoms, 1,024 k-points, spin-polarised): from 10 s to 27 s (both of those: 3 steps) on 16 vCPUs (Intel Xeon), summing to 2.1 min."]}}